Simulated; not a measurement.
{"formula": "C3H2K2O5", "space_group": "P2_1/c", "property": "refractive index and optical absorption", "method": {"name": "r²SCAN+rVV10 by independent particles, moved to HSE06's gap, without excitons, local fields, phonons or spin–orbit coupling", "program": "dft", "known_error": "In our tests on 54 crystals with direct gaps over 1.2 eV, it missed the refractive index measured below the gap by 3% on average, while Abbe numbers were about a quarter too high, and absorption near the edge was often only half the measured."}, "notes": ["The onsets share the error of HSE06's gap. In our tests on 19 crystals other than halides to which it gave over 6 eV, HSE06 missed the measured gap, mostly an edge of absorption, by 0.65 eV on average, and was usually too narrow.", "Coordinates of k are in the reciprocal axes of the conventional cell.", "The remaining notes are on the crystal's structure and ground state.", "The gap in r²SCAN+rVV10 is typically 20 to 30% too narrow, by our tests."], "structure": {"cell": {"a": 6.854, "b": 7.747, "c": 12.06, "beta": 109}, "sites": [["K", "4e", 0.0383, 0.0426, 0.2425], ["K", "4e", 0.2783, 0.1085, 0.5568], ["H", "4e", 0.3633, 0.5773, 0.4742], ["H", "4e", 0.4415, 0.0519, 0.1847], ["C", "4e", 0.1545, 0.7265, 0.5324], ["C", "4e", 0.3411, 0.6058, 0.5584], ["C", "4e", 0.4626, 0.2001, 0.8641], ["O", "4e", 0.0669, 0.7411, 0.6087], ["O", "4e", 0.1082, 0.6919, 0.9367], ["O", "4e", 0.3175, 0.0487, 0.1153], ["O", "4e", 0.3421, 0.1086, 0.7848], ["O", "4e", 0.4374, 0.1447, 0.3847]], "relaxed_in": "r²SCAN+rVV10", "starting_structure": "a measured one from the Crystallography Open Database"}, "values": {"refractive_index_at_long_wavelengths": 1.55, "electronic_permittivity": 2.4, "refractive_index_at_589_nm": 1.56, "refractive_index_at_589_nm_by_polarisation": {"along a": 1.53, "along b": 1.56, "perpendicular to the ab plane": 1.59}, "birefringence_at_long_wavelengths": 0.052, "birefringence_at_589_nm": 0.055, "abbe_number": 61, "onset_of_direct_absorption_at_1_per_μm_eV": 6.69, "onset_above_band_gap_eV": 0.05, "onset_of_direct_absorption_at_10_per_μm_eV": 7.2, "direct_absorption_at_589_nm_per_μm": 0, "efficiency_of_an_ideal_solar_cell_0.5_μm_thick_by_direct_absorption_percent": 0.0}, "ground_state": {"method": "r²SCAN+rVV10", "program": "dft", "energy_above_hull_meV_per_atom": 117, "magnetic_order": "none"}, "notes_on_the_results": {"notes": ["Every transition is moved up by 1.34 eV, which makes the least direct gap 6.69 eV, as in HSE06. The band gap in HSE06 is 6.64 eV, and without phonons nothing is absorbed between the two.", "The transition across r²SCAN+rVV10's least direct gap, at the zone-boundary point k = (0.5, 0, 0), is weak: its Kane energy 2|p|²/m is 0.24 eV, as a mean over polarisations. That is summed over the 3 transitions within about 0.03 eV of the lowest. The first transition at that point whose mean Kane energy is 1 eV or more lies 0.94 eV higher.", "Some polarisation reaches 1 per μm at 6.69 eV, and at 6.87 eV all of them do, a spread of 0.19 eV. The first polarisation lies at 34° from a and the last at 8° from c, 82° apart.", "Up to 14 eV, the mean ε₂, smoothed by 0.1 eV, has peaks of 3.2 at 8.1 eV and 2.2 at 11.2 eV."]}, "run_times": {"this_property": ["HSE06 single point with band energies (48 atoms, 12 k-points, bands at 6 k-points): 34 s on 16 vCPUs (AMD EPYC).", "r²SCAN+rVV10 single point with independent-particle optics (48 atoms, 30 k-points, 258 bands, k·p interpolation between the k-points): 42 s on 16 vCPUs (AMD EPYC).", "r²SCAN+rVV10 single point with independent-particle optics (48 atoms, 30 k-points, 1 k-point for the optics, 86 empty bands): 30 s on 16 vCPUs (AMD EPYC).", "Together these used 28 vCPU-minutes."]}}